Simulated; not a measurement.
{"material": "bilayer graphene", "family": "van der Waals bilayers", "design": {"layer": "graphene"}, "joint": "bilayer graphene", "method": "Two layers in vacuum, at 0 K, with their atoms and lattice relaxed in r²SCAN+rVV10 (PAW, 500 eV, and 700 eV for the lattice). They are also pressed up to 1.2 Å closer and relaxed again, and the lower minimum is kept. Stiffnesses are those between the layers' centres of mass, with each plane of atoms free to move as a whole, and that for shear is the mean of two directions. The parted layers keep the joint's lattice. Where a crystal has two unlike gaps that alternate, only one is calculated. Band gaps are found on a k-mesh, where any spin–orbit shift is r²SCAN's, and any shift to HSE06 is interpolated from a mesh that may be coarser. Energies and forces have no spin–orbit coupling or dipole correction. No other stacking, magnetic order or charge-density wave is sought.", "check_against_measurements": {"summary": "Against the shear modes of few-layer graphene, hBN and 18 stacks of chalcogenides, measured by Raman scattering or pump and probe, the mean shear stiffness was 38% off in a change between two of them, and it met the check's bar only without Bi₂Te₃ (Zhao et al., 2014), which had been set aside beforehand. It was too low in every case, and by 26 to 62% in the tellurides, among them MnBi₂Te₄ (Bartram et al., 2022), the only magnet or ternary, and one crystal's softer direction was threefold off (Froehlicher et al., 2017). Against breathing modes the normal stiffness was too low in 17 of 20 crystals, and most of its error is from Bi₂Te₃ and MnBi₂Te₄, whose measurements others contradict. The gap was 0.15 Å wider on average than 26 bulk crystals' (Crystallography Open Database), or 0.08 Å without the four whose outermost atoms are pnictogens. The work of separation missed its bar, and at 0.19 J/m² off in a change did no better than predicting none.", "properties": {"shear stiffness": {"bar": "met", "least_change_taken_as_resolved": "40%"}, "normal stiffness": {"bar": "missed, with an error in a change of 76% on all 20 crystals, against a bar of 28%, and 104% for predicting no change", "least_change_taken_as_resolved": "80%"}, "gap between the layers": {"bar": "missed, with an error in a change of 0.33 Å, against a bar of 0.15, and 0.64 for predicting no change", "least_change_taken_as_resolved": "0.35 Å"}}, "failed": {"work of separation": "an error in a change of 0.19 J/m², against a bar of 0.10 and 0.19 for predicting no change"}}, "start": "The layers began as they lie in a measured crystal (the Crystallography Open Database's entry 9011577; Trucano and Chen, Nature, 1975). Their gap began at 3.36 Å. Once relaxed, they were pressed 1.2 Å closer and relaxed again, which led to the same energy, within 0.002 J/m².", "spins": "The calculation has no spin polarisation.", "k_mesh": [25, 25], "values": {"normal_stiffness_GPa_per_nm": 107.4, "breathing_mode_per_cm": 89.0, "breathing_mode_share_of_rigid_motion": 1.0, "shear_stiffness_GPa_per_nm": 12.6, "shear_modes_per_cm": [30.5, 30.6], "gap_between_outermost_nuclei_angstrom": 3.382, "nearest_atoms": "C–C", "nearest_distance_angstrom": 3.38, "work_of_separation_J_per_m2": 0.316, "rigid_pull_angstrom_and_J_per_m2": [[-0.3595, 0.1137], [-0.1795, 0.0221], [0.0005, 0.0], [0.1805, 0.0137], [0.3605, 0.0436], [0.5405, 0.0785], [0.7205, 0.1127], [0.9005, 0.1435], [1.0805, 0.1702]], "one_layer_as_it_lies_in_the_joint": {"method": "HSE06 without spin–orbit coupling", "band_gap_eV": 0}, "bilayer": {"method": "HSE06 without spin–orbit coupling", "band_gap_eV": 0}}, "structure_before_relaxing": {"lattice_angstrom": [[2.464, 0.0, 0.0], [-1.232, 2.1339, 0.0], [0.0, 0.0, 19.44]], "symbols": ["C", "C", "C", "C"], "positions_angstrom": [[0.0, 0.0, 8.042], [0.0, 1.423, 8.042], [0.0, 0.0, 11.398], [1.232, 0.711, 11.398]], "layer": [0, 0, 1, 1]}, "structure": {"lattice_angstrom": [[2.4551, 0.0, 0.0], [-1.2275, 2.1262, 0.0], [0.0, 0.0, 19.44]], "symbols": ["C", "C", "C", "C"], "positions_angstrom": [[0.0, 0.0, 8.029], [0.0, 1.417, 8.029], [0.0, 0.0, 11.411], [1.228, 0.709, 11.411]], "layer": [0, 0, 1, 1]}, "run_times": ["r²SCAN+rVV10 relaxation of the lattice in the DFT code, 2 runs (4 atoms): 45 to 76 s each on 4 vCPUs (Intel Xeon).", "r²SCAN+rVV10 relaxation, 3 runs (2 to 4 atoms): 7 to 8 s each on 4 vCPUs (Intel Xeon).", "r²SCAN+rVV10 single points, 3 runs (4 atoms): 40 to 63 s each on 4 vCPUs (Intel Xeon).", "r²SCAN+rVV10 band edges, 4 runs (2 to 4 atoms): 2 to 4 s each on 16 vCPUs (AMD EPYC, Intel Xeon).", "HSE06 band edges, 2 runs (2 to 4 atoms): 8 to 10 s each on 16 vCPUs (AMD EPYC, Intel Xeon)."]}